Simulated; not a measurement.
{"formula": "DyCuPb", "space_group": "P6_3mc", "property": "electric field gradients and quadrupole couplings", "method": {"name": "r²SCAN", "program": "our DFT code", "known_error": "In our tests on 74 crystals, 83 quadrupole couplings of various elements lay typically 10% from the measured ones, and within 25% four times in five, though small ones can be far off."}, "notes": ["The gradients are for atoms at rest. Vzz is the tensor's principal value of largest size. A coupling is the size of eQVzz/h, for the isotope's tabulated quadrupole moment Q (Stone, IAEA, INDC(NDS)-0833, 2021).", "Spin–orbit coupling is left out, which can move the gradients at and beside Pb. In our tests it moved some heavy elements' by next to nothing, and Bi's in Bi₂Se₃ by over half.", "We haven't compared a gradient at Pb with measurement, so the known error doesn't cover it.", "In our tests on five metals of lanthanides with 4f in the core, each relaxed in both codes, our DFT code's and VASP's gradients at atoms other than the lanthanide and Pt differed by up to a quarter, and small ones and their asymmetries by more.", "Any hyperfine field from the 4f moments of Dy is left out.", "The remaining notes are on the crystal's structure and ground state.", "A real form can lie above another if it is made at high pressure or temperature. DFT can also misrank two forms, as r²SCAN puts rutile above anatase, and hcp Co above bcc.", "Dy is calculated as trivalent, with its 4f electrons held in the core, so their moment and levels are left out. Its PAW file is pslibrary's, regenerated with an added f projector that was set by agreement with VASP.", "The ground state's values with spin–orbit coupling are our DFT code's without it, plus the changes that VASP finds in r²SCAN, since our DFT code can't add it with our PAW files that hold 4f electrons in the core."], "caution": "Some of these results are doubtful; see the notes after them.", "values": {"sites": {"Dy": {"Vzz_1e21_V_per_m2": null}, "Cu": {"Vzz_1e21_V_per_m2": -0.13, "asymmetry": 0.0, "Vzz_axis": "along c (towards a neighbouring Pb)", "isotope": "63Cu", "quadrupole_coupling_size_MHz": 0.696, "highest_NQR_line_MHz": 0.348}, "Pb": {"Vzz_1e21_V_per_m2": 15.5, "asymmetry": 0.0}}}, "structure": {"cell": {"a": 4.567, "c": 7.367}, "sites": [["Dy", "2a", 0, 0, 0], ["Cu", "2b", "1/3", "2/3", 0.1693], ["Pb", "2b", "1/3", "2/3", 0.7697]], "relaxed_in": "r²SCAN", "starting_structure": "a calculated one from the Materials Project"}, "ground_state": {"method": "r²SCAN", "program": "our DFT code", "energy_above_hull_meV_per_atom": 27, "magnetic_order_without_4f_moments": "none"}, "notes_on_the_results": {"notes": ["In 10²¹ V/m², Vzz comes out as −2.86 (asymmetry 0.00) at Dy. That isn't given as a value, since the 4f electrons are frozen as a round shell, which leaves out their own gradient.", "By Löwdin's projections, Cu's d orbitals hold 9.73 electrons, and dxy + dx²−y² − (dxz + dyz)/2 − dz² is −0.04, with z along the axis of Vzz. These counts move charge from anions to cations, so they compare only between sites with like neighbours, and to about 0.03 electron. A positive imbalance makes Vzz more positive, but uneven p orbitals, which aren't counted, often outweigh it.", "At Pb, a coarser mesh of k-points may change the gradient by up to a quarter, or by 0.04 × 10²¹ V/m² where it is small.", "The remaining notes are on the crystal's structure and ground state.", "The crystal lies 27 meV per atom above another structure of this formula, one built by analogy with a form of DyAuPb, in space group F-43m."]}, "run_times": {"this_property": ["Our DFT code, r²SCAN single point with electric field gradients, 2 runs (6 atoms): 30 s (1,764 k-points) and 49 s (3,564 k-points) on 4 vCPUs (AMD EPYC).", "Our DFT code, r²SCAN single point (6 atoms, 847 k-points): 19 s on 4 vCPUs (AMD EPYC).", "Together these used 6.5 vCPU-minutes."]}}